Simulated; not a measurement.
{"formula": "Li3Fe2(PO4)2F2", "space_group": "P-1", "property": "magnetic ground state among collinear orders", "method": {"name": "r²SCAN+U (U = 2.5 eV on Fe)", "program": "dft", "known_error": "On oxides and halides with a U in our tests, it told rightly whether a magnet has a net moment or is an antiferromagnet in 158 of 184, missed measured ordered moments by 0.3 μB on average, and gave an order to 10 of 11 that really have none. Its competing phases and elements may have used any of our builds. Put on one zero, their energies agreed within 0.13 meV per atom in nine of ten, but about one magnetic run in fifty ended in another state."}, "notes": ["The moments are spins alone, and a site's is that within a sphere whose radius is about 0.4 of its atom's shortest bond.", "A label such as Fe1 counts that element's sites, in the structure's order.", "In our tests on oxides, the gap in r²SCAN with a U missed measured ones by 0.5 eV on average, and was about as often too wide as too narrow."], "caution": "Some of these results are doubtful; see the notes after them.", "structure": {"cell": {"a": 5.15, "b": 5.325, "c": 7.284, "alpha": 106.83, "beta": 107.73, "gamma": 97.35}, "sites": [["Li", "1a", 0, 0, 0], ["Li", "2i", 0.2515, 0.4123, 0.3476], ["Fe", "1d", 0.5, 0, 0], ["Fe", "1f", 0.5, 0, 0.5], ["P", "2i", 0.1638, 0.364, 0.7408], ["O", "2i", 0.136, 0.759, 0.4251], ["O", "2i", 0.1653, 0.6623, 0.8381], ["O", "2i", 0.2237, 0.2215, 0.8964], ["O", "2i", 0.3772, 0.3401, 0.6263], ["F", "2i", 0.3477, 0.0827, 0.2443]], "relaxed_in": "r²SCAN+U (U = 2.5 eV on Fe)", "starting_structure": "a calculated one from the Materials Project"}, "values": {"magnetic_order": "antiferromagnetic", "kind_of_order_is_decided_in_this_method": false, "net_moment_μB_per_formula_unit": 0.0, "site_moments_μB": {"Fe1": [3.46, -3.46], "Fe2": [4.04, -4.04], "O1": [0.08, -0.08], "O4": [0.06, -0.06], "F": [0.05, -0.05]}, "list_of_orders": [{"order": "the ground state's order (spins opposed in all of the Fe1–Fe2 pairs at 3.64 Å, all of the Fe1–Fe1 pairs at 5.15 Å and all at 5.33 Å)", "energy_meV_per_magnetic_atom": -10.2}, {"order": "spins opposed in all of the Fe1–Fe2 pairs at 3.64 Å, none of the Fe1–Fe1 pairs at 5.15 Å and none at 5.33 Å", "energy_meV_per_magnetic_atom": -9.2}, {"order": "spins opposed in none of the Fe1–Fe2 pairs at 3.64 Å, all of the Fe1–Fe1 pairs at 5.15 Å and none at 5.33 Å", "energy_meV_per_magnetic_atom": -7.7}, {"order": "parallel spins", "energy_meV_per_magnetic_atom": 0}]}, "ground_state": {"method": "r²SCAN+U", "program": "dft", "energy_above_hull_meV_per_atom": 29}, "notes_on_the_results": {"notes": ["By their coarse meshes of k-points, the list's energies can be several meV off.", "The magnetic order is undecided, since the lowest states are too close to rank with confidence. One of them has a net moment of 1.0 μB per formula unit, and the values are for another. Spins are opposed in all of the Fe1–Fe2 pairs at 3.64 Å and in all of the Fe1–Fe1 pairs at 5.15 Å. The spins form alternating (−1 1 2) layers, 2.5 Å apart.", "This is the lowest state found from 13 collinear starts. The list's distances and energies, per Fe, are from rougher runs with fewer k-points, on the structure relaxed from parallel spins. With the two compared states relaxed and with the full k-points, this state lies 10.8 meV per Fe below parallel spins. The gap depends on the order: in r²SCAN+U and on the same k-points, another state, with a net moment of 1.0 μB per formula unit, has a gap that is 0.07 eV narrower. The list leaves out further states, from −6.7 up.", "The electrons with a U may settle in several states, and this is the lowest that a search found in this cell."]}}